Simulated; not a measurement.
{"formula": "GdInBr6", "space_group": "C2", "property": "electric field gradients and quadrupole couplings", "method": {"name": "r²SCAN+rVV10", "program": "dft", "known_error": "In our tests on 74 crystals, none a known magnet or with a U, 83 quadrupole couplings lay typically 10% from the measured ones, but small ones can be far off, and in four salts with nearly degenerate d orbitals Fe's Mössbauer splittings were mostly 1.6 to 3 times too large."}, "notes": ["The gradients are for atoms at rest. Vzz is the tensor's principal value of largest size. A coupling is the size of eQVzz/h, for the isotope's tabulated quadrupole moment Q (Stone, IAEA, INDC(NDS)-0833, 2021). A site's number counts its element's sites in the structure's order.", "Spin–orbit coupling is left out, which can move the gradients at and beside Gd and In. In our tests it moved some heavy elements' by next to nothing, and Bi's in Bi₂Se₃ by over half.", "The gradient at Gd is less sure than the known error says: in our tests on three metals, Gd's was 0.4 to 1.6 times the measured one.", "The gradients are those of the magnetic state, whose order, uneven filling of the orbitals or slight distortion can give a site a gradient or an asymmetry that the structure's symmetry forbids. Where it makes a site's atoms differ, the largest is given. An NQR line leaves out the hyperfine field of that order, which would split it.", "The remaining notes are on the crystal's structure and ground state.", "The gap of a halide in r²SCAN+rVV10 is typically 25 to 35% too narrow, by our tests.", "r²SCAN+rVV10 can choose the wrong magnetic order, or give one to a crystal that really has none."], "caution": "The crystal's structure or ground state is in some doubt; see the notes after the results.", "structure": {"cell": {"a": 6.927, "b": 11.995, "c": 6.739, "beta": 109.8}, "sites": [["Gd", "2a", 0, 0, 0], ["In", "2a", 0, 0.3323, 0], ["Br", "4c", 0.2347, 0.1733, 0.2526], ["Br", "4c", 0.2358, 0.3341, 0.7551], ["Br", "4c", 0.257, 0.9896, 0.7513]], "relaxed_in": "r²SCAN+rVV10", "starting_structure": "a calculated one from the Open Quantum Materials Database"}, "values": {"sites": {"Gd": {"Vzz_1e21_V_per_m2": 2.9, "asymmetry": 0.32, "isotope": "155Gd", "quadrupole_coupling_size_MHz": 89.1, "highest_NQR_line_MHz": 45.3}, "In": {"Vzz_1e21_V_per_m2": -0.86, "asymmetry": 0.37, "isotope": "115In", "quadrupole_coupling_size_MHz": 16.1, "highest_NQR_line_MHz": 2.65}, "Br1": {"Vzz_1e21_V_per_m2": 21.0, "asymmetry": 0.73, "Vzz_axis": "towards a neighbouring In", "isotope": "79Br", "quadrupole_coupling_size_MHz": 157, "highest_NQR_line_MHz": 85.1}, "Br2": {"Vzz_1e21_V_per_m2": 21.8, "asymmetry": 0.7, "Vzz_axis": "towards a neighbouring In", "isotope": "79Br", "quadrupole_coupling_size_MHz": 163, "highest_NQR_line_MHz": 87.7}, "Br3": {"Vzz_1e21_V_per_m2": 20.7, "asymmetry": 0.73, "Vzz_axis": "towards a neighbouring In", "isotope": "79Br", "quadrupole_coupling_size_MHz": 155, "highest_NQR_line_MHz": 84.0}}}, "ground_state": {"method": "r²SCAN+rVV10", "program": "dft", "energy_above_hull_meV_per_atom": 28, "magnetic_order": "ferromagnetic", "kind_of_order_is_decided_in_this_method": false}, "notes_on_the_results": {"notes": ["By Löwdin's projections, Br1's p orbital along the axis of Vzz holds 1.66 electrons, and the two across it 1.84 each on average; Br2's p orbital along the axis of Vzz holds 1.65 electrons, and the two across it 1.84 each on average; Br3's p orbital along the axis of Vzz holds 1.66 electrons, and the two across it 1.84 each on average. These counts move charge from anions to cations, so they compare only between sites with like neighbours, and to about 0.03 electron. In our tests an imbalance of under 0.2 electron followed the gradient poorly.", "The remaining notes are on the crystal's structure and ground state.", "The magnetic order is undecided, since the lowest states are too close to rank with confidence."]}, "run_times": {"this_property": ["r²SCAN+rVV10 single point with electric field gradients (8 atoms, 192 k-points, spin-polarised): 92 s on 16 vCPUs (Intel Xeon).", "r²SCAN+rVV10 single point (8 atoms, 192 k-points, spin-polarised): 80 s on 16 vCPUs (Intel Xeon).", "Together these used 46 vCPU-minutes."]}}